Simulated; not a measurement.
{"formula": "VRuRhPt", "space_group": "Pmmm", "property": "relaxed structure and formation energy", "method": {"name": "r²SCAN", "program": "dft", "known_error": "On alloys and other crystals with few anions or none in our tests, it missed measured formation enthalpies by 0.05 eV per atom and volumes by 1.5% on average. Its competing phases and elements may have used any of our builds. Put on one zero, their energies agreed within 0.13 meV per atom in nine of ten, but about one magnetic run in fifty ended in another state."}, "notes": ["A learned potential took the relaxation's first steps, and DFT finished it. No distortion of lower symmetry was looked for, except any that an order of spins or orbitals brings, so the crystal may be unstable against one.", "The values with spin–orbit coupling rest on a further run, with no atom moved. All the others leave it out.", "The hull is built from a list of measured and predicted phases of these elements, in the same method. Most of those were relaxed by a learned potential and then loosely by DFT, which in a few left the potential's cell as it was.", "In our tests the cohesive energies of 22 transition metals missed by 0.4 eV per atom on average, and a compound carries its elements' errors in proportion.", "The states at the Fermi level are averaged over about 0.1 eV.", "The formation energy is relative to bcc V, hcp Ru, fcc Rh and fcc Pt.", "Our list of phases has no other structure of this formula, so none was compared."], "structure": {"cell": {"a": 3.751, "b": 3.779, "c": 3.881}, "sites": [["V", "1a", 0, 0, 0], ["Ru", "1f", 0.5, 0.5, 0], ["Rh", "1d", 0.5, 0, 0.5], ["Pt", "1g", 0, 0.5, 0.5]], "relaxed_in": "r²SCAN", "before_relaxation": {"source": "a calculated one from the Alexandria database", "space_group": "Pmmm", "cell": {"a": 3.787, "b": 3.813, "c": 3.909}, "sites": [["V", "1a", 0, 0, 0], ["Ru", "1f", 0.5, 0.5, 0], ["Rh", "1d", 0.5, 0, 0.5], ["Pt", "1g", 0, 0.5, 0.5]]}}, "values": {"formation_energy_eV_per_atom": -0.405, "energy_above_hull_meV_per_atom": 4, "cohesive_energy_eV_per_atom": 5.93, "band_gap_eV": 0.0, "states_at_fermi_level_per_eV_per_atom": 0.48, "unenhanced_sommerfeld_coefficient_mJ_per_K2_per_mol_of_atoms": 1.13, "density_g_per_cm3": 13.58, "volume_Å3_per_atom": 13.75, "magnetic_order": "none", "formation_energy_with_spin_orbit_eV_per_atom": -0.406, "band_gap_with_spin_orbit_eV": 0.0, "states_at_fermi_level_with_spin_orbit_per_eV_per_atom": 0.49, "dimensions_of_bonding": 3, "is_polar": false, "nearest_neighbours_Å": {"Rh–Pt": 2.66, "V–Ru": 2.66}, "neighbours": {"V": "4 Ru at 2.66 Å, 4 Rh at 2.70 Å and 4 Pt at 2.71 Å [cuboctahedron]", "Ru": "4 V at 2.66 Å, 4 Pt at 2.70 Å and 4 Rh at 2.71 Å [cuboctahedron]", "Rh": "4 Pt at 2.66 Å, 4 V at 2.70 Å and 4 Ru at 2.71 Å [cuboctahedron]", "Pt": "4 Rh at 2.66 Å, 4 Ru at 2.70 Å and 4 V at 2.71 Å [cuboctahedron]"}, "shortest_distances_of_other_pairs_Å": {"V–V": 3.75, "Ru–Ru": 3.75, "Rh–Rh": 3.75, "Pt–Pt": 3.75}, "lowest_mixture_of_other_formulas": [{"formula": "V2Rh5Pt", "space_group": "Amm2", "share_of_atoms": 0.4, "formation_energy_eV_per_atom": -0.453, "structure_is_from": "OQMD"}, {"formula": "Ru", "share_of_atoms": 0.25}, {"formula": "VPt", "space_group": "Pmma", "share_of_atoms": 0.2, "formation_energy_eV_per_atom": -0.678, "structure_is_from": "the Materials Project"}, {"formula": "VPt2", "space_group": "Immm", "share_of_atoms": 0.15, "formation_energy_eV_per_atom": -0.615, "structure_is_from": "the Materials Project"}], "energy_above_that_mixture_meV_per_atom": 4}, "notes_on_the_results": {"notes": ["No lower state came from starting with parallel or opposed spins."]}, "run_times": {"relaxation_and_ground_state": ["The learned potential PET-OMat, first guess at the structure, which DFT may not use (4 atoms): 8 s on 4 vCPUs (AMD EPYC).", "r²SCAN single point, 14 runs: from 5 s (4 atoms, 640 k-points, light settings) to 22 s (8 atoms, 7×7×7 k-mesh, spin-polarised, light settings) on 4 vCPUs (AMD EPYC), summing to 2.9 min.", "r²SCAN relaxation (4 atoms, 686 k-points, 5 steps): 12 s on 4 vCPUs (AMD EPYC).", "r²SCAN relaxation (4 atoms, 3,718 k-points, 4 steps): 8 s on 16 vCPUs (AMD EPYC).", "r²SCAN single point with band energies (4 atoms, 810 k-points, bands at 618 k-points): 15 s on 4 vCPUs (AMD EPYC).", "r²SCAN single point with density of states (4 atoms, 2,662 k-points): 21 s on 4 vCPUs (AMD EPYC).", "r²SCAN+SOC single point with density of states (4 atoms, 2,662 k-points): 19 s on 16 vCPUs (AMD EPYC).", "Together these used 23 vCPU-minutes."]}}